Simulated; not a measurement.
{"formula": "TiFeH", "space_group": "Pmma", "property": "relaxed structure and formation energy", "method": {"name": "r²SCAN", "program": "dft", "known_error": "On magnetic metals in our tests, it missed measured formation enthalpies by 0.08 eV per atom and volumes by 2% on average. Its competing phases and elements may have used any of our builds. Put on one zero, their energies agreed within 0.13 meV per atom in nine of ten, but about one magnetic run in fifty ended in another state."}, "notes": ["A learned potential took the relaxation's first steps, and DFT finished it. No distortion of lower symmetry was looked for, except any that an order of spins or orbitals brings, so the crystal may be unstable against one.", "The hull is built from a list of measured and predicted phases of these elements, in the same method. Most of those were relaxed by a learned potential and then loosely by DFT, which in a few left the potential's cell as it was.", "In our tests the cohesive energies of 22 transition metals missed by 0.4 eV per atom on average, and a compound carries its elements' errors in proportion.", "The states at the Fermi level are averaged over about 0.1 eV.", "The formation energy leaves out zero-point energy, which matters with so much hydrogen.", "Our list of phases has no other structure of this formula, so none was compared.", "r²SCAN can give a metal moments that are too large, or that the real one lacks, and can choose the wrong order."], "values": {"formation_energy_eV_per_atom": -0.258, "energy_above_hull_meV_per_atom": 124, "cohesive_energy_eV_per_atom": 4.15, "band_gap_eV": 0.0, "states_at_fermi_level_per_eV_per_atom": 0.39, "unenhanced_sommerfeld_coefficient_mJ_per_K2_per_mol_of_atoms": 0.92, "density_g_per_cm3": 5.94, "volume_Å3_per_atom": 9.76, "magnetic_order": "ferromagnetic", "kind_of_order_is_decided_in_this_method": true, "net_moment_μB_per_formula_unit": 0.99, "dimensions_of_bonding": 3, "is_polar": false, "nearest_neighbours_Å": {"Fe–H": 1.7, "Ti–H": 2.17}, "neighbours": {"Ti": "4 H at 2.17 Å, 8 Fe (2 at 2.52, 4 at 2.66 and 2 at 2.85 Å) and 6 Ti (2 at 3.00, 2 at 3.10 and 2 at 3.15 Å)", "Fe": "2 H at 1.70 Å (80° apart), 8 Ti (2 at 2.52, 4 at 2.66 and 2 at 2.85 Å) and 2 Fe at 2.87 Å", "H": "2 Fe at 1.70 Å (180° apart) and 4 Ti at 2.17 Å [HFe₂Ti₄ octahedron, angles 86 to 94°]"}, "lowest_mixture_of_other_formulas": [{"formula": "TiFe2", "space_group": "Fd-3m", "share_of_atoms": 0.5, "formation_energy_eV_per_atom": -0.218, "structure_is_by_analogy": true}, {"formula": "TiH2", "space_group": "I4/mmm", "share_of_atoms": 0.5, "formation_energy_eV_per_atom": -0.544, "structure_is_from": "the Materials Project"}], "energy_above_that_mixture_meV_per_atom": 124}, "structure": {"cell": {"a": 4.392, "b": 2.996, "c": 4.451}, "sites": [["Ti", "2e", 0.25, 0, 0.2534], ["Fe", "2f", 0.25, 0.5, 0.7084], ["H", "2b", 0, 0.5, 0]], "relaxed_in": "r²SCAN", "before_relaxation": {"source": "a calculated one from the Materials Project", "space_group": "Pmma", "cell": {"a": 4.278, "b": 2.905, "c": 4.558}, "sites": [["Ti", "2e", 0.25, 0, 0.2512], ["Fe", "2f", 0.25, 0.5, 0.6972], ["H", "2b", 0, 0.5, 0]]}}, "notes_on_the_results": {"notes": ["Through its 4 H, Ti shares edges with 4 Ti, and corners with 4 Ti (Ti–H–Ti 180°). That count leaves out Fe.", "The formation energy is relative to ω-Ti (lower in r²SCAN than its usual form), ferromagnetic bcc Fe and H₂ molecules.", "The TiFe₂ in the mixture lies 7 meV per atom below a measured form, which is in space group P6_3/mmc (COD 1539904).", "The relaxed crystal is itself among the listed phases, one from the Materials Project, and the Materials Project or the COD lists a sample in its space group."]}, "run_times": {"relaxation_and_ground_state": ["r²SCAN single point, 4 runs (6 atoms, spin-polarised): from 12 s (160 k-points) to 28 s (720 k-points, light settings) on 4 vCPUs (AMD EPYC), summing to 79 s.", "r²SCAN relaxation, 3 runs (spin-polarised): from 11 s (6 atoms, 648 k-points, 8 steps) to 28 s (12 atoms, 360 k-points, 7 steps) on 16 vCPUs (AMD EPYC), summing to 58 s.", "r²SCAN single point, 11 runs: from 6 s (6 atoms, 770 k-points, light settings) to 16 s (6 atoms, 1,408 k-points, spin-polarised) on 4 vCPUs (AMD EPYC), summing to 2.0 min.", "r²SCAN single point, 14 runs (spin-polarised): from 7 s (12 atoms, 420 k-points, light settings) to 21 s (12 atoms, 768 k-points) on 16 vCPUs (AMD EPYC), summing to 2.6 min.", "r²SCAN single point with band energies (6 atoms, 1,408 k-points, bands at 584 k-points, spin-polarised): 19 s on 16 vCPUs (AMD EPYC).", "Together these used 76 vCPU-minutes."]}}